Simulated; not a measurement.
{"formula": "Na4OI2", "space_group": "I4/mmm", "property": "large polarons", "method": {"name": "r²SCAN, by Fröhlich's model and Feynman's solution of it, from the band masses, the Born charges and the vibrations at Γ", "program": "dft", "known_error": "In our tests on six simple semiconductors and halides, the electrons' coupling lay within 20% of the value that follows from measurements in five (listed by Devreese, arXiv:cond-mat/0004497) and was half of it in CuCl (whose measured phonon we took from memory), and holes, edges of d or f bands and compounds of Pb, Bi or Po weren't tested."}, "notes": ["Spin–orbit coupling is left out. Where an edge is made of the levels of I, other than s levels, it can change that carrier's mass severalfold, and the other values change with the mass.", "Masses are in electron masses, at the polar phonons' energy from each band edge, and α is the Fröhlich coupling. The model leaves out short-range forces, which can trap a carrier whatever its α.", "The remaining notes are on the crystal's structure and ground state.", "The gap in r²SCAN is typically 20 to 30% too narrow, by our tests."], "structure": {"cell": {"a": 4.642, "c": 15.936}, "sites": [["Na", "4c", 0, 0.5, 0], ["Na", "4e", 0, 0, 0.142], ["O", "2a", 0, 0, 0], ["I", "4e", 0, 0, 0.348]], "relaxed_in": "r²SCAN", "starting_structure": "a measured one from the Crystallography Open Database"}, "values": {"electron_frohlich_coupling": 2.13, "electron_polaron_binding_meV": 60, "electron_polaron_mass_m_e": 0.45, "hole_frohlich_coupling": 7.82, "hole_polaron_binding_meV": null, "hole_polaron_mass_m_e": null, "mean_longitudinal_polar_phonon_meV": 27}, "ground_state": {"method": "r²SCAN", "program": "dft", "energy_above_hull_meV_per_atom": 0, "magnetic_order": "none"}, "notes_on_the_results": {"notes": ["ε∞ is 3.21 and ε₀ is 7.09, and 1/ε∞ − 1/ε₀, as a mean over directions, is 0.170. The longitudinal polar modes that screen most lie between 14 and 51 meV. One mean stands for them only roughly.", "Electrons, at Γ: the conductivity mass is 0.30, and α uses ⟨√m⟩² = 0.29. Summed over the polar modes, α is 2.13, and with a mean phonon of 27 meV the length √(ħ/2mω) is 21.7 Å. The polaron is bound by 60.2 meV, and its mass is 0.45.", "Holes, at Γ: the conductivity mass is 5.1, and α uses ⟨√m⟩² = 4.0, over 2 bands. Summed over the polar modes, α is 7.82, and with a mean phonon of 27 meV the length √(ħ/2mω) is 5.9 Å. The polaron is bound by 256 meV, and its mass is 180. With the band's anisotropy, the coupling adds to the polaron's mass, to first order, as α = 8.85 would in a round band. The bands' mixing, which is left out, would make the polaron heavier. By direction and band, the masses run from about 1.0 to 10 or more, so one mass stands for them only roughly. The polaron's binding and mass count as no value, since so strongly coupled a carrier may well trap itself and hop, which a large polaron's model doesn't describe.", "Each band within 0.12 eV of an edge is calculated out to 0.4 Å⁻¹ from it, and interpolated smoothly between the calculated directions. The conductivity mass is from the carriers' mean squared speed in those bands, by Boltzmann's weights. Their kT is set to two fifths of the phonons' energy, so that a parabolic band's current would be carried at that energy.", "For the coupling and the range of masses, a band is taken as a parabola in each direction, which understates α and the polaron's mass where it flattens further out. Where it doesn't reach the phonons' energy, the parabola is fitted where it comes nearest to that, and is rough. In the coupling, a split-off band counts by its Boltzmann factor at 300 K, or is left out if it's over 0.04 eV away and flat in some direction. A polaron's mass is the conductivity mass times the factor that Feynman's whole solution gives for the ellipsoid that best fits its band."]}, "run_times": {"this_property": ["r²SCAN DFPT Γ-point phonons, permittivity and Born charges with their ground state (7 atoms, 75 k-points, further k-points of its own for the field's response): 16 s on 16 vCPUs (AMD EPYC).", "r²SCAN single point with band energies (7 atoms, 75 k-points, bands at 49 k-points): 7 s on 4 vCPUs (AMD EPYC).", "Together these used 4.7 vCPU-minutes."]}}